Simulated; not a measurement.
{"formula": "Rh2MnIn", "space_group": "Fm-3m", "property": "magnetic ground state among collinear orders", "method": {"name": "r²SCAN", "program": "dft", "known_error": "On metals of V to Ni other than oxides and halides in our tests, it told rightly whether a magnet has a net moment or is an antiferromagnet in 82 of 96, made strong magnets' net moments 14% too large on average, and gave moments to 13 of 22 that have no magnetic order. Its competing phases and elements may have used any of our builds. Put on one zero, their energies agreed within 0.13 meV per atom in nine of ten, but about one magnetic run in fifty ended in another state."}, "notes": ["The moments are spins alone, and a site's is that within a sphere whose radius is about 0.4 of its atom's shortest bond.", "Plain r²SCAN's moments in the antiferromagnetic metals that we tested were about right where the measured ones are large, but 1 to 2 μB too high where those are about 2 μB or less. Plain r²SCAN also gives moments, small or large, to many metals that have no magnetic order."], "caution": "Some of these results are doubtful; see the notes after them.", "values": {"magnetic_order": "antiferromagnetic", "kind_of_order_is_decided_in_this_method": true, "net_moment_μB_per_formula_unit": 0.0, "site_moments_μB": {"Rh": [0.37, -0.37, 0.18, -0.18], "Mn": [4.03, -4.03]}, "list_of_orders": [{"order": "the ground state's order (spins opposed in 1/4 of the Mn–Mn pairs at 4.42 Å and half at 6.25 Å)", "energy_meV_per_magnetic_atom": -11.8}, {"order": "parallel spins", "energy_meV_per_magnetic_atom": 0}, {"order": "spins opposed in half of the Mn–Mn pairs at 4.42 Å and all at 6.25 Å", "energy_meV_per_magnetic_atom": 12.6}, {"order": "spins opposed in 2/3 of the Mn–Mn pairs at 4.42 Å and none at 6.25 Å", "energy_meV_per_magnetic_atom": 41}]}, "structure": {"cell": {"a": 6.252}, "sites": [["Rh", "8c", 0.25, 0.25, 0.25], ["Mn", "4a", 0, 0, 0], ["In", "4b", 0.5, 0.5, 0.5]], "relaxed_in": "r²SCAN", "starting_structure": "a calculated one from the Open Quantum Materials Database"}, "ground_state": {"method": "r²SCAN", "program": "dft", "energy_above_hull_meV_per_atom": 0}, "notes_on_the_results": {"notes": ["By their coarse meshes of k-points, the list's energies can be several meV off.", "Spins are opposed in 1/4 of the Mn–Mn pairs at 4.42 Å and in half at 6.25 Å. The spins form (111) layers 3.6 Å apart, two up and two down.", "This is the lowest state found from six collinear starts. The list's distances and energies, per Mn, are from rougher runs with fewer k-points, on the structure relaxed from parallel spins. With the two compared states relaxed and with the full k-points, this state lies 14.1 meV per Mn below parallel spins. The list leaves out further states, from +50 up.", "In its magnetic order, a distortion shifts atoms by up to 0.02 Å, which is averaged out in the structure that is given."]}}